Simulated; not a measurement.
{"formula": "Rb2LaCeSe4", "space_group": "P2/m", "property": "effective masses", "method": {"name": "r²SCAN+rVV10 without spin–orbit coupling or phonons, as the bare bands' conductivity masses, averaged over each edge's carriers at 300 K", "program": "The DFT code and BoltzTraP2 26.3.1"}, "notes": ["A carrier's mass is the harmonic mean over directions.", "The distance to the next band is the least at one k-point, among the states within 0.1 eV of the edge.", "The moments are held in their order, which a real crystal may have lost at 300 K. Another order, even of nearly the same energy, can halve or double a heavy mass.", "Values are capped at 50 mₑ. A heavier mass is only rough, and the interpolation's noise can make it far too light.", "The remaining notes are on the crystal's structure and ground state.", "r²SCAN leaves the 4f electron of trivalent Ce at the Fermi level, which can make an insulator a metal. A partly filled 4f shell has several states in r²SCAN, and a calculation can end in one that is up to 0.1 eV per atom above the lowest.", "r²SCAN+rVV10 can choose the wrong magnetic order, or give one to a crystal that really has none."], "caution": "Some of these results are doubtful; see the notes after them.", "values": {"electron_mass_mₑ": 20, "electron_masses_by_direction_mₑ": {"along b": 11, "at 2° from a": 20, "at 2° from the normal to the ab plane": "over 50"}, "electron_density_of_states_mass_mₑ": 15, "effective_density_of_conduction_states_at_300_K_per_cm3": 1.5e+21, "distance_to_the_next_conduction_band_of_its_spin_eV": 0.0, "hole_mass_mₑ": "over 50", "hole_masses_by_direction_mₑ": {"at 8° from a": "over 50", "along b": "over 50", "at 8° from the normal to the ab plane": "over 50"}, "hole_density_of_states_mass_mₑ": 26, "effective_density_of_valence_states_at_300_K_per_cm3": 3.4e+21, "distance_to_the_next_valence_band_of_its_spin_eV": 1.52}, "structure": {"cell": {"a": 7.651, "b": 4.417, "c": 8.28, "beta": 107.94}, "sites": [["Rb", "1a", 0, 0, 0], ["Rb", "1e", 0.5, 0.5, 0], ["La", "1f", 0, 0.5, 0.5], ["Ce", "1g", 0.5, 0, 0.5], ["Se", "2m", 0.2371, 0, 0.7045], ["Se", "2n", 0.2678, 0.5, 0.2966]], "relaxed_in": "r²SCAN+rVV10", "starting_structure": "a calculated one from the Alexandria database"}, "ground_state": {"method": "r²SCAN+rVV10", "program": "dft", "energy_above_hull_meV_per_atom": 0, "magnetic_order": "antiferromagnetic", "kind_of_order_is_decided_in_this_method": false}, "notes_on_the_results": {"notes": ["Electrons: 11.2 mₑ along b, 20.4 at 2° from a and 72 at 2° from the normal to the ab plane, with a harmonic mean of 19.6. Their density-of-states mass, with all bands and valleys, is 15.3 mₑ. At the edge's own wavevector, the next band of its spin lies 0.06 eV higher. Among the states within 0.1 eV of the edge, that vertical distance falls to zero.", "Holes: 4800 mₑ at 8° from a, 8500 along b and 14000 at 8° from the normal to the ab plane, with a harmonic mean of 7600. Their density-of-states mass, with all bands and valleys, is 26.2 mₑ. At the edge's own wavevector, the next band of its spin lies 1.52 eV lower. Among the states within 0.1 eV of the edge, that vertical distance is no smaller.", "The gap of these bands, 1.05 eV, is well under HSE06's, 3.01, so their edges may be other states than the real ones, or have other shapes.", "The conduction band may be cerium's 4f, which r²SCAN misplaces.", "The magnetic cell is twice as large as the crystal's primitive cell. That folds the bands, so the next band can be the same one, brought from another wavevector.", "The remaining notes are on the crystal's structure and ground state.", "The magnetic order is undecided, since the lowest states are too close to rank with confidence.", "The gap depends on the order: in r²SCAN+rVV10 and on the same k-points, another state, with a net moment of 1.0 μB per formula unit, has a gap that is 0.08 eV narrower.", "Beside the open 4f shell of trivalent Ce, the gap in r²SCAN+rVV10 usually opens at the 4f levels, and one of this size was typically a third of HSE06's in our tests."], "on_the_method": {"known_error": "We have no test on magnets or on bands as narrow as its electrons' and holes', whose masses depend strongly on the functional, and whose real carriers often hop as small polarons."}}, "run_times": {"this_property": ["r²SCAN+rVV10 single point with band energies, 6 runs (16 atoms, 80 k-points, spin-polarised): from 40 s (bands at 1 k-point) to 11 min (bands at 320 k-points) on 16 vCPUs, summing to 30 min.", "BoltzTraP2, band interpolation and Boltzmann transport (16 atoms, 14 bands, 484 irreducible k-points): 11 s on 4 vCPUs (AMD EPYC).", "Together these used 8.0 vCPU-hours."]}}